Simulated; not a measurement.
{"formula": "Na2PdO2", "space_group": "Immm", "property": "point defect", "of": {"defect": "Na on Pd's site"}, "method": {"name": "r²SCAN supercell at one k-point, searched from several starting structures in PBEsol, corrected for its size, and set against HSE06's band edges", "program": "VASP 6.6.1, with our DFT code for the band edges and the permittivity, and pydefect 0.10.1 for the correction"}, "notes": ["Charges from +1 to −1 were calculated, in a supercell of 60 atoms whose images lie 9.5 Å apart. There, at one mean-value k-point, away from Γ, VASP relaxed eight defect structures with PBEsol, and then, with r²SCAN, the best at each charge that the defect held. A relaxation stops, often at its first step in the second functional, once it is predicted to gain under 4 meV more in the first or 8 meV in the second, and that gain is counted. One that runs out of steps may have up to 50 meV left. The size correction (after Kumagai and Oba) uses a static permittivity of 5.4 to 10.6 by axis.", "The remaining notes are on the crystal's structure and ground state.", "In our tests on compounds of Rh, Ir, Pd, Pt or Au with oxygen or a halogen, the gap in r²SCAN was typically 30 to 50% narrower than HSE06's, which may itself be too wide."], "caution": "Some of these results are doubtful; see the notes after them.", "values": {"host_band_gap_eV": 3.11, "stable_charges": [0, -1], "transition_levels": [{"charges": "0/-1", "above_valence_band_eV": 1.15, "below_conduction_band_eV": 1.96}], "formation_energy_with_fermi_level_at_valence_band_top_eV": {"0": 0.45, "-1": 1.6}, "formation_energy_with_fermi_level_in_mid_gap_eV": 0.05, "growth_for_these_energies": {"favours_the_defect": "most", "chemical_potentials_from_elements_at_0_K_eV": {"Na": -1.37, "Pd": -0.78}, "in_equilibrium_with": ["solid Na₂O from the Materials Project", "solid Na₂PdO₃ (structure by analogy)"]}, "opposite_growth": {"chemical_potentials_from_elements_at_0_K_eV": {"Na": -1.72, "Pd": 0.0}, "in_equilibrium_with": ["elemental Pd", "solid Na₂Pd₃O₄ from the Materials Project"], "adds_to_formation_energy_eV": 1.13}, "unpaired_electrons": {"0": 1, "-1": 0}}, "structure": {"cell": {"a": 3.071, "b": 4.549, "c": 9.63}, "sites": [["Na", "4i", 0, 0, 0.3201], ["Pd", "2a", 0, 0, 0], ["O", "4j", 0.5, 0, 0.14]], "relaxed_in": "r²SCAN", "starting_structure": "a calculated one, made by putting other elements into a structure from the Materials Project or the Crystallography Open Database and relaxing it with the learned potential PET-OMat"}, "ground_state": {"method": "r²SCAN", "program": "our DFT code", "energy_above_hull_meV_per_atom": 0, "magnetic_order": "none"}, "notes_on_the_results": {"notes": ["Aligned by the mean electrostatic potential, HSE06's valence-band top lies 0.90 eV below r²SCAN's, and its conduction-band bottom 0.65 eV above r²SCAN's, whose gap is 1.56 eV with the supercell's settings. Unless it is said below, a deep level stays put while those edges move, so its depth changes by that edge's shift.", "At a charge of −1, it has 4 O at 2.21 Å, where Pd had 4 O at 2.04 Å. At a charge of 0, with one unpaired electron and 74% of the atoms' spin on two Pd and four O, it has 4 O at 2.21 Å, where Pd had 4 O at 2.04 Å.", "The following capture's numbers are only for information, and aren't settled, since its level may in truth be shallow. At a charge of 0 the defect can capture an electron from the conduction-band bottom, which frees 1.96 eV. The atoms then move, by 0.7 amu^½ Å in mass-weighted distance, and give 0.26 eV to phonons, so the emission peaks at 1.70 eV. Of that relaxation, 0.17 eV is the correction for the cell's size, mostly for the ions' polarisation beyond it. The motion and its forces are only those within the cell. By the forces that set off that motion, the phonons' mean energy is 59 meV, and so the Huang–Rhys factor is 4.4. That makes the band 0.29 eV wide at half its height in the cold, and 0.32 eV at 300 K. The two states' parabolas cross 2.8 eV up, which is the classical barrier to capture without light. Any error in HSE06's gap passes into these energies.", "With the Fermi level at the valence-band top, the formation energy is 2.78 eV at a charge of +1. By these runs that charge is never stable, and in a larger cell the defect may not keep it.", "O₂ is taken as no richer than at 1000 K and 1 bar, and all else is at 0 K. With the Fermi level less than 1.51 eV below the conduction-band bottom its energy is below zero, so it would form until it had pushed the Fermi level back.", "The depth of the level (0/−1) is nearly all the valence-band top's move to HSE06's and the size correction, so it may in truth be shallow. Only the nearest neighbours are listed, so longer bonds may be left out. In such a compound of Pd, HSE06's gap may be too wide as well as too narrow, and the levels' depths err with it. The edges' error also passes into the formation energies of charged states, and of those with a shallow or localised carrier."], "on_the_method": {"known_error": "This sort of defect wasn't checked systematically, but donors' levels deeper than 0.1 eV were 0.4 eV from measured ones on average, and anion vacancies' 0.6 eV; formation energies were 0.5 eV off for Schottky and Frenkel pairs, nearly all in halides, and a like calculation of neutral oxygen vacancies was 0.8 eV off."}}, "run_times": {"this_property": ["Our DFT code, r²SCAN single point (5 atoms, 135 k-points): 7 s on 4 vCPUs (Intel Xeon).", "Our DFT code, HSE06 single point with band energies (5 atoms, 135 k-points, bands at 7 k-points): 34 s on 16 vCPUs (Intel Xeon).", "Our DFT code, r²SCAN single point with band energies (5 atoms, 384 k-points, bands at 4 k-points): 8 s on 4 vCPUs (Intel Xeon).", "Our DFT code, r²SCAN DFPT Γ-point phonons, permittivity and Born charges with their ground state (5 atoms, 240 k-points, further k-points of its own for the field's response): 12 s on 16 vCPUs (Intel Xeon).", "pydefect, finite-size charge corrections, 16 runs: 1 to 4 s each on 4 vCPUs (AMD EPYC), summing to 37 s.", "Its runs, timed or not, include those on the perfect crystal, and any on an element, but not those behind its hull of competing phases."]}}